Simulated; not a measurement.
{"formula": "CoGa", "space_group": "Pm-3m", "property": "surface energy and work function", "of": {"face": "(1 0 0)", "termination": "half a plane of Ga, with Co at 1.40 Å beneath it as cut"}, "method": {"name": "r²SCAN on a slab", "program": "dft", "known_error": "In our r²SCAN tests on four faces of Fe and Ni, work functions were 0.25 to 1.0 eV too low, and Fe's mean surface energy matched measurement; other magnets' are untested."}, "notes": ["The slab was started in the crystal's magnetic order, and no other was tried at the face.", "The surface stress is rough: in our test on one face of a metal, it went from 0.8 to 1.9 N/m with the mesh and the thickness.", "The moments are sizes, for each element's outermost atoms, however deep those lie. Each is within a sphere whose radius is about 0.4 of its atom's shortest bond, so a change in that bond at the face changes the value by that alone.", "The cut leaves half of one plane on each side, and a face that ends in a whole plane can have very different values.", "The slab is bare and stoichiometric. A learned potential (PET-OMat) chose its cut and starting positions, from which r²SCAN relaxed it. A reconstruction may have been missed, and no other thickness was tried.", "The remaining notes are on the crystal's structure and ground state.", "r²SCAN can give a metal moments that are too large, or that the real one lacks, and can choose the wrong order."], "caution": "The crystal's structure or ground state is in some doubt; see the notes after the results.", "values": {"surface_energy_J_per_m2": 2.27, "work_function_eV": 4.42, "tensile_surface_stress_averaged_over_directions_N_per_m": 2.0, "outer_atoms_move_out_from_slab_middle_A": {"Ga": -0.16}, "moment_within_spheres_of_topmost_atoms_μB": {"Co": 0.87}, "their_moment_within_spheres_in_the_crystal_μB": {"Co": 0.72}}, "structure": {"cell": {"a": 2.856}, "sites": [["Co", "1a", 0, 0, 0], ["Ga", "1b", 0.5, 0.5, 0.5]], "relaxed_in": "r²SCAN", "starting_structure": "a measured one from the Crystallography Open Database", "slab": {"atoms": 24, "thickness_A": 16.8, "surface_cell": {"a": 4.08, "b": 4.08, "gamma": 90.0}}}, "ground_state": {"method": "r²SCAN", "program": "dft", "energy_above_hull_meV_per_atom": 0, "magnetic_order": "antiferromagnetic"}, "notes_on_the_results": {"notes": ["The cut breaks 48.1 Co–Ga (2.47 Å), 36.1 Ga–Ga (2.80 to 2.88 Å) and 12.0 Co–Co (2.80 Å) bonds per nm², for the two new faces together.", "The remaining notes are on the crystal's structure and ground state.", "In its magnetic order, a distortion strains the crystal by up to 1.9%, which is averaged out in the structure that is given."]}, "run_times": {"this_property": ["The learned potential PET-OMat, first guess at the structure, which DFT may not use (4 atoms): 11 s on 4 vCPUs (AMD EPYC).", "The learned potential PET-OMat, screening and relaxations of candidate slabs, 3 runs (at most 96 atoms): from 28 s (1 face) to 38 s (7 faces) on 16 vCPUs, summing to 95 s.", "r²SCAN relaxation in a fixed cell, 4 runs (spin-polarised, cell with vacuum): from 2.9 min (24 atoms, 81 k-points, 4 steps) to 17 min (28 atoms, 54 k-points, 6 steps) on 16 vCPUs (AMD EPYC), summing to 33 min.", "r²SCAN single point, 5 runs (spin-polarised): from 45 s (8 atoms, 2,352 k-points) to 13 min (28 atoms, 112 k-points, cell with vacuum) on 16 vCPUs, summing to 28 min.", "r²SCAN single point, 2 runs (4 atoms, 4,480 k-points, spin-polarised): 3.6 to 5.1 min each on 4 vCPUs (AMD EPYC).", "Together these used 17 vCPU-hours.", "These runs were for 4 cuts of its faces together."]}}